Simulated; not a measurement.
{"material": "amorphous Sb₅₅As₉Se₁₉Te₁₇", "family": "selector and phase-change alloys", "design": {"base": "Sb", "second": "Se", "second_percent": 19, "third": "As", "third_percent": 9, "fourth": "Te", "fourth_percent": 17}, "nominal_atomic_percent": {"As": 9.0, "Sb": 55.0, "Se": 19.0, "Te": 17.0}, "method": "One cell of this glass, which learned potentials quenched from the melt and DFT then relaxed. One cell's values scatter about the glass's. The melts were cooled under a load, which was chosen to bring six trial glasses near their measured densities. So fast a quench leaves more disorder than a real glass has, and the composition may really crystallise or unmix. The cells were relaxed in r²SCAN+rVV10 at one k-point, without spin, first by VASP and then more tightly by our DFT code, which moved this cell's atoms by up to 0.38 Å. The density, the neighbours, the spectrum and HSE06's levels are our DFT code's, of the cells as it left them. The moduli, the formation energy and any dielectric constant are VASP's, of the cells as VASP had left them. A cell counts as relaxed if no force is over 0.15 eV/Å. A learned potential proposes how the ions follow a strain or a field, and directions in which it slides are pinned. That can leave one cell's modulus a fifth too high. The moduli are Voigt's averages, an upper bound. Neighbours are counted within 0.4 Å of the sum of their covalent radii but not across four-membered rings, and their means are over the atoms. The mean bond length averages each kind of bond's median. The formation energy is from the elements' crystals and molecules, whose runs had their own cutoff and k-meshes, with no correction. The electrons' responses are plain r²SCAN's. The spectrum is our DFT code's, of independent electrons on a 2×2×2 mesh, with the empty bands raised by HSE06's shift. Tauc's line is fitted where α is 100,000 to 400,000 per cm. The index is at 1550 nm, from that spectrum alone. The index leaves out the defects' absorption, below the Tauc gap or under 0.25 eV in r²SCAN. A nearly gapless cell's index can be a fifth from the others'. In plain r²SCAN this cell's gap is 0.50 eV at Γ, but 0.27 eV on the spectrum's mesh, so a gap at Γ overstates its band gap.", "check_against_measurements": {"summary": "Against measurements on chalcogenide films and glasses, this method's mean error, and its root-mean-square error in a change, were: density 3% low and 4% (32 cases, and 1 with no value); Young's modulus 14% low and 20% (32 cases); index 7% high and 11% (18 cases); dielectric constant κ 4% high and 24% (8 cases, and 2 with no value); Tauc gap 22% low and 29% (27 cases). Over amorphous materials of all sorts, they were 1% high and 2% for 50 bond lengths, and 1% high and 13% for 53 coordination numbers. Between like materials the Tauc gap did no better than predicting no change. There were too few cases to judge dielectric constant κ. No formation energy or thermal conductivity was compared. The check didn't have our DFT code's relaxation, spectra and levels, so the errors with those are untested.", "properties": {"density": {"bar": "met", "least_change_taken_as_resolved": "10%"}, "Young's modulus": {"bar": "missed, with an error in a change of 20%, against a bar of 13% and 44% for predicting no change", "least_change_taken_as_resolved": "22%"}, "refractive index": {"bar": "missed, with an error in a change of 11%, against a bar of 3.5% and 22% for predicting no change", "least_change_taken_as_resolved": "13%"}, "mean bond length": {"bar": "missed, with an error in a change of 2.7% among films, against a bar of 2% and 22% for predicting no change", "least_change_taken_as_resolved": "4%"}, "mean coordination number": {"bar": "missed, with an error in a change of 13% (15% among films), against a bar of 10% and 69% for predicting no change", "least_change_taken_as_resolved": "17%"}}, "failed": {"Tauc gap, between like materials": "an error in a change of 29%, against a bar of 9% and 24% for predicting no change"}}, "atoms_in_the_cell": {"As": 9, "Sb": 55, "Se": 19, "Te": 17}, "density_g_per_cm3": 5.76, "youngs_modulus_gpa": null, "mean_coordination": 2.74, "mean_bond_length_angstrom": 2.779, "formation_energy_ev_per_atom": 0.01, "refractive_index": 5.2, "tauc_gap_ev": 0.352, "bulk_modulus_gpa": null, "shear_modulus_gpa": null, "hse06_gap_between_levels_at_gamma_ev": 0.68, "failures": ["It gave no response to a field. As VASP had left it, its Born charges missed their sum rule by over 0.1 e an atom, as a stalled run's can, and it is left out."], "structure_from_the_learned_potential": {"cubic_cell_side_angstrom": 14.512, "positions_angstrom": {"As": [[13.095, 11.119, 8.106], [13.307, 8.284, 10.007], [12.425, 0.328, 7.247], [13.705, 6.575, 11.804], [1.318, 7.672, 12.322], [2.341, 7.674, 5.66], [4.186, 3.982, 5.672], [10.175, 12.857, 2.227], [13.364, 2.021, 11.082]], "Sb": [[8.988, 5.35, 9.838], [10.727, 14.136, 4.551], [13.908, 3.522, 0.12], [6.279, 14.039, 5.822], [12.009, 2.799, 8.2], [4.529, 9.72, 8.182], [12.357, 11.875, 5.563], [0.057, 4.412, 10.407], [8.079, 2.446, 4.02], [5.634, 13.359, 0.062], [10.687, 3.611, 5.699], [5.964, 8.481, 4.642], [9.953, 6.364, 6.028], [2.104, 5.264, 4.497], [0.588, 6.941, 7.537], [3.033, 12.557, 13.447], [0.556, 12.676, 5.002], [6.808, 10.784, 0.773], [0.173, 9.183, 14.22], [5.348, 2.162, 8.922], [9.262, 9.531, 4.116], [0.56, 1.405, 13.092], [11.934, 8.045, 13.924], [2.842, 3.114, 7.821], [1.213, 11.342, 7.545], [12.207, 9.552, 3.751], [13.284, 13.475, 9.448], [7.214, 10.458, 9.216], [11.686, 1.745, 0.699], [9.223, 13.971, 7.997], [0.081, 4.219, 6.375], [8.594, 4.591, 14.041], [6.413, 7.552, 1.003], [5.038, 6.184, 13.353], [5.012, 2.918, 12.511], [0.12, 0.856, 5.884], [3.426, 1.737, 4.385], [10.951, 2.021, 12.261], [1.179, 9.57, 10.303], [11.976, 9.95, 11.612], [3.413, 10.757, 2.39], [11.035, 8.414, 8.024], [6.791, 13.839, 11.971], [13.104, 0.786, 3.34], [4.627, 7.101, 6.917], [5.865, 10.281, 11.84], [7.91, 11.888, 3.191], [9.105, 10.596, 13.533], [3.192, 3.526, 1.636], [9.215, 6.586, 3.185], [0.979, 7.409, 1.904], [14.012, 12.82, 2.026], [2.259, 5.542, 14.149], [9.543, 13.385, 12.833], [6.828, 5.134, 4.024]], "Se": [[6.712, 13.382, 8.509], [3.716, 1.577, 0.019], [7.398, 1.766, 12.733], [12.835, 4.214, 4.416], [8.535, 7.143, 13.789], [10.744, 4.613, 12.438], [3.809, 11.593, 11.03], [4.197, 7.945, 2.819], [7.356, 1.865, 6.471], [3.117, 10.09, 14.366], [11.429, 5.743, 8.988], [0.718, 2.796, 2.235], [6.181, 4.822, 1.477], [3.805, 0.07, 6.449], [5.842, 4.356, 10.153], [2.052, 3.81, 12.08], [11.037, 10.168, 0.723], [1.414, 13.555, 8.886], [12.809, 7.973, 5.723]], "Te": [[9.526, 2.044, 9.462], [3.887, 0.82, 10.986], [0.887, 9.908, 3.407], [9.294, 10.612, 6.688], [2.74, 5.712, 9.081], [2.237, 13.53, 1.91], [5.796, 0.954, 3.024], [8.823, 0.177, 0.956], [14.375, 11.507, 11.962], [12.984, 13.911, 13.977], [9.019, 8.269, 10.222], [10.244, 12.251, 9.996], [10.162, 4.092, 1.86], [12.814, 6.674, 1.959], [4.978, 7.767, 10.982], [4.817, 10.926, 5.616], [7.596, 5.464, 7.289]]}}, "structure_relaxed_by_dft": {"cubic_cell_side_angstrom": 14.71, "positions_angstrom": {"As": [[13.02, 11.267, 8.223], [13.544, 8.339, 10.091], [12.471, 0.301, 7.42], [13.913, 6.765, 12.021], [1.414, 7.739, 12.472], [2.452, 7.603, 5.552], [3.933, 3.665, 5.921], [10.367, 13.188, 2.183], [13.56, 2.14, 11.314]], "Sb": [[9.143, 5.662, 10.138], [10.835, 14.349, 4.57], [14.226, 3.673, 0.35], [6.372, 14.074, 6.078], [12.068, 2.84, 8.315], [4.51, 9.491, 8.271], [12.474, 12.195, 5.653], [14.654, 4.54, 10.633], [7.688, 2.326, 3.903], [5.858, 13.464, 0.063], [10.87, 3.489, 5.704], [6.084, 8.731, 4.677], [9.823, 6.135, 6.122], [2.17, 5.16, 4.497], [0.787, 7.082, 7.567], [3.283, 12.74, 13.466], [0.494, 12.943, 5.163], [7.08, 10.935, 0.708], [0.302, 9.262, 14.386], [5.239, 2.217, 8.956], [9.743, 9.565, 3.676], [0.618, 1.684, 13.293], [12.098, 8.24, 14.12], [2.56, 3.052, 8.168], [0.925, 11.33, 7.677], [12.585, 10.051, 3.681], [13.285, 13.577, 9.593], [7.208, 10.373, 9.13], [11.965, 1.896, 0.829], [9.362, 14.297, 8.228], [0.087, 4.449, 6.391], [9.034, 4.808, 14.299], [6.448, 7.517, 0.947], [5.044, 6.204, 13.506], [5.036, 2.879, 12.619], [0.027, 0.872, 6.186], [3.208, 1.337, 4.822], [11.248, 2.248, 12.641], [1.191, 9.652, 10.444], [12.236, 10.037, 11.682], [3.512, 11.2, 2.287], [11.181, 8.368, 7.576], [6.985, 14.049, 12.177], [13.251, 0.859, 3.577], [4.785, 7.061, 6.747], [6.062, 10.389, 11.796], [8.22, 11.954, 3.129], [9.339, 10.885, 13.625], [3.309, 3.581, 1.558], [8.579, 6.457, 3.508], [1.214, 7.687, 2.01], [14.254, 13.119, 2.245], [2.266, 5.656, 14.359], [9.722, 13.707, 13.067], [6.189, 4.796, 3.972]], "Se": [[6.841, 13.728, 8.674], [3.707, 1.637, 14.632], [7.448, 1.791, 12.879], [12.948, 4.547, 4.545], [8.688, 7.278, 13.89], [11.354, 4.802, 12.969], [3.917, 11.663, 11.124], [4.403, 8.042, 2.801], [7.469, 1.771, 6.438], [3.184, 10.322, 14.527], [11.546, 5.691, 9.283], [0.929, 2.696, 2.316], [6.339, 4.785, 1.342], [3.897, 14.525, 6.847], [5.837, 4.344, 10.224], [2.022, 3.962, 12.224], [11.341, 10.526, 0.571], [1.249, 13.535, 8.976], [13.198, 8.502, 5.69]], "Te": [[9.651, 2.118, 9.631], [3.914, 0.817, 11.099], [1.196, 10.177, 3.484], [9.393, 10.273, 6.364], [2.783, 5.742, 9.133], [2.27, 13.787, 1.822], [5.445, 0.765, 3.15], [8.954, 0.295, 0.944], [14.596, 11.502, 12.243], [13.202, 14.313, 14.398], [9.249, 8.583, 10.162], [10.255, 12.52, 10.166], [10.341, 4.676, 2.125], [13.232, 7.044, 1.899], [5.231, 7.794, 11.186], [4.801, 10.982, 5.821], [7.662, 5.443, 7.72]]}}, "structure_as_vasp_had_left_it": {"cubic_cell_side_angstrom": 14.677, "positions_angstrom": {"As": [[13.112, 11.337, 8.231], [13.481, 8.299, 10.05], [12.454, 0.414, 7.355], [13.825, 6.657, 11.93], [1.326, 7.675, 12.446], [2.507, 7.721, 5.576], [4.061, 3.777, 5.91], [10.349, 13.061, 2.215], [13.641, 2.054, 11.195]], "Sb": [[8.986, 5.508, 9.965], [10.854, 14.247, 4.597], [14.131, 3.69, 0.193], [6.313, 14.043, 5.951], [12.048, 2.894, 8.347], [4.442, 9.598, 8.265], [12.576, 12.124, 5.653], [0.061, 4.477, 10.541], [7.959, 2.4, 3.999], [5.801, 13.421, 0.079], [10.871, 3.647, 5.742], [6.102, 8.815, 4.709], [9.909, 6.335, 6.044], [2.222, 5.264, 4.554], [0.848, 7.237, 7.614], [3.194, 12.718, 13.499], [0.608, 12.969, 5.172], [6.984, 10.862, 0.74], [0.201, 9.182, 14.381], [5.25, 2.143, 8.954], [9.614, 9.623, 3.94], [0.688, 1.649, 13.24], [12.026, 8.094, 14.094], [2.595, 3.024, 8.065], [1.072, 11.579, 7.788], [12.548, 9.836, 3.827], [13.244, 13.689, 9.574], [7.13, 10.449, 9.14], [11.918, 1.871, 0.757], [9.254, 14.235, 8.161], [0.135, 4.563, 6.48], [8.938, 4.589, 14.221], [6.502, 7.469, 0.974], [5.033, 6.196, 13.507], [5.104, 2.874, 12.637], [0.038, 0.969, 6.08], [3.371, 1.561, 4.566], [11.268, 2.009, 12.465], [1.193, 9.575, 10.401], [12.142, 9.953, 11.689], [3.509, 11.088, 2.299], [11.028, 8.44, 7.87], [6.95, 13.927, 12.146], [13.213, 0.836, 3.487], [4.82, 7.134, 6.812], [5.949, 10.371, 11.808], [8.115, 11.955, 3.14], [9.248, 10.729, 13.624], [3.243, 3.614, 1.625], [8.783, 6.555, 3.336], [1.184, 7.609, 2.029], [14.226, 13.057, 2.183], [2.248, 5.669, 14.345], [9.696, 13.543, 13.037], [6.429, 4.896, 4.027]], "Se": [[6.723, 13.645, 8.591], [3.688, 1.665, 14.668], [7.497, 1.696, 12.854], [13.032, 4.391, 4.528], [8.59, 7.05, 13.723], [11.146, 4.576, 12.695], [3.823, 11.663, 11.116], [4.452, 8.045, 2.829], [7.472, 1.729, 6.483], [3.129, 10.268, 14.493], [11.434, 5.855, 9.224], [0.791, 2.869, 2.262], [6.316, 4.75, 1.399], [3.817, 14.605, 6.592], [5.857, 4.273, 10.214], [2.083, 3.93, 12.195], [11.195, 10.322, 0.644], [1.246, 13.804, 9.084], [13.014, 8.206, 5.767]], "Te": [[9.611, 2.096, 9.631], [3.938, 0.805, 11.15], [1.102, 10.153, 3.451], [9.378, 10.569, 6.552], [2.821, 5.722, 9.103], [2.298, 13.724, 1.858], [5.715, 0.914, 3.06], [8.979, 0.23, 0.964], [14.497, 11.412, 12.229], [13.2, 14.208, 14.329], [8.973, 8.452, 10.181], [10.211, 12.479, 10.119], [10.388, 4.498, 2.008], [13.192, 6.877, 1.913], [5.041, 7.792, 11.186], [4.698, 11.047, 5.79], [7.693, 5.354, 7.43]]}}, "notes_on_the_results": {"why_null": "Values of youngs_modulus_gpa, bulk_modulus_gpa and shear_modulus_gpa that aren't known to be sound are left out."}, "run_times": ["melt and quench on a learned NEP in LAMMPS, and an anneal on PET-MAD-S 1.6, 6 runs (100 atoms): 1,033 to 1,363 s each on 4 vCPUs (AMD EPYC).", "r²SCAN+rVV10 relaxation in our DFT code, 6 runs (100 atoms): 115 to 515 s each on 8 vCPUs (AMD EPYC, Intel Xeon).", "r²SCAN optical spectrum and HSE06 levels in our DFT code, 6 runs (100 atoms): 117 to 164 s each on 16 vCPUs (AMD EPYC)."]}